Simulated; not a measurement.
{"formula": "Mn2Pd9Ag", "space_group": "P4/mmm", "property": "Bader charges", "method": {"name": "r²SCAN, with Bader's analysis of the density", "program": "our DFT code", "known_error": "In our tests on over 100 crystals, our DFT code's and VASP's mean charges of an element differed by 0.01 e in the median, and by about 0.3 e at most, in perchlorates, where our DFT code's match a calculation with all the electrons."}, "notes": ["Sites are numbered by element in the order of the structure's list, and are given only where an element's atoms differ by 0.05 e or more.", "A Bader charge is not an oxidation state: in a salt it's usually smaller, and in an alloy it also counts how the atoms share the space.", "Our own script averages the atoms' charges, and gives any maximum of the density on a bond between two like atoms of a non-metal or metalloid to those atoms.", "Electrons between the atoms, as in an electride, count as an atom's unless the density has a maximum there.", "The remaining notes are on the crystal's structure and ground state.", "r²SCAN can give a metal moments that are too large, or that the real one lacks, and can choose the wrong order."], "caution": "The crystal's structure or ground state is in some doubt; see the notes after the results.", "structure": {"cell": {"a": 3.923, "c": 11.737}, "sites": [["Mn", "2g", 0, 0, 0.3345], ["Pd", "1c", 0.5, 0.5, 0], ["Pd", "2e", 0, 0.5, 0.5], ["Pd", "2h", 0.5, 0.5, 0.336], ["Pd", "4i", 0, 0.5, 0.1719], ["Ag", "1a", 0, 0, 0]], "relaxed_in": "r²SCAN", "starting_structure": "a calculated one from the Alexandria database"}, "values": {"mean_charges_e": {"Mn": 0.98, "Pd": -0.24, "Ag": 0.16}, "charges_of_unlike_sites_e": {"Pd1": -0.1, "Pd2": -0.32, "Pd3": -0.29, "Pd4": -0.2}, "mean_basin_volumes_Å3": {"Mn": 10.8, "Pd": 16.0, "Ag": 14.9}}, "ground_state": {"method": "r²SCAN", "program": "our DFT code", "energy_above_hull_meV_per_atom": 10, "magnetic_order": "antiferromagnetic", "kind_of_order_is_decided_in_this_method": false}, "notes_on_the_results": {"notes": ["The remaining notes are on the crystal's structure and ground state.", "The magnetic order is undecided, since the lowest states are too close to rank with confidence."]}, "run_times": {"this_property": ["Our DFT code, r²SCAN single point with Bader charges (24 atoms, 324 k-points, spin-polarised): 59 s on 16 vCPUs (AMD EPYC)."]}}